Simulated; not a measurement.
{"formula": "MgTe3O8", "space_group": "C2/c", "property": "relaxed structure and formation energy", "method": {"name": "r²SCAN", "program": "our DFT code", "known_error": "On oxides and halides in our tests, it missed measured formation enthalpies by 0.07 eV per atom and volumes by 1% on average. Its competing phases and elements may have used any of our builds. Put on one zero, their energies agreed within 0.13 meV per atom in nine of ten, but about one magnetic run in fifty ended in another state."}, "notes": ["A learned potential took the relaxation's first steps, and DFT finished it. No distortion of lower symmetry was looked for, except any that an order of spins or orbitals brings, so the crystal may be unstable against one.", "The values with spin–orbit coupling rest on a further run, with no atom moved. All the others leave it out. In our tests on six compounds, our DFT code and VASP differed by 0.01 eV per atom on average in the coupling's effect on the formation energy.", "The hull is built from a list of measured and predicted phases of these elements, in the same method. Most of those were relaxed by a learned potential and then loosely by DFT, which in a few left the potential's cell as it was.", "A label such as Te1 counts that element's sites, in the structure's order.", "The formation energy is relative to hcp Mg, trigonal Te and O₂ molecules.", "The gap in r²SCAN is typically 20 to 30% too narrow, by our tests."], "caution": "Some of these results are doubtful; see the notes after them.", "structure": {"cell": {"a": 12.294, "b": 5.383, "c": 10.07, "beta": 116.57}, "sites": [["Mg", "4e", 0, 0.457, 0.25], ["Te", "4a", 0, 0, 0], ["Te", "8f", 0.2199, 0.0758, 0.8608], ["O", "8f", 0.0759, 0.229, 0.6632], ["O", "8f", 0.1048, 0.1154, 0.4115], ["O", "8f", 0.1049, 0.2504, 0.1252], ["O", "8f", 0.1767, 0.3977, 0.9093]], "relaxed_in": "r²SCAN", "before_relaxation": {"source": "a guess, made by putting other elements into another crystal's structure, and relaxing or resizing it with learned potentials", "space_group": "C2/c", "cell": {"a": 12.28, "b": 5.383, "c": 10.147, "beta": 117.12}, "sites": [["Mg", "4e", 0, 0.4622, 0.25], ["Te", "4a", 0, 0, 0], ["Te", "8f", 0.221, 0.073, 0.8621], ["O", "8f", 0.0765, 0.2307, 0.6633], ["O", "8f", 0.1037, 0.1194, 0.4114], ["O", "8f", 0.1079, 0.2502, 0.1257], ["O", "8f", 0.1753, 0.3966, 0.9083]]}}, "values": {"formation_energy_eV_per_atom": -1.365, "energy_above_hull_meV_per_atom": 50, "cohesive_energy_eV_per_atom": 3.97, "band_gap_eV": 2.78, "gap_is_direct": false, "least_direct_gap_eV": 2.92, "density_g_per_cm3": 5.96, "volume_Å3_per_atom": 12.42, "magnetic_order": "none", "formation_energy_with_spin_orbit_eV_per_atom": -1.349, "band_gap_with_spin_orbit_eV": 2.74, "least_direct_gap_with_spin_orbit_eV": 2.87, "dimensions_of_bonding": 3, "is_polar": false, "nearest_neighbours_Å": {"Te–O": 1.9, "Mg–O": 2.19}, "neighbours": {"Mg": "8 O at 2.19 to 2.44 Å", "Te1": "6 O (2 at 1.90, 2 at 1.93 and 2 at 1.97 Å) [TeO₆ octahedron, angles 82 to 98°]", "Te2": "5 O at 1.94 to 2.29 Å", "O1 and O2": "2 Te at 1.93 to 2.15 Å and 1 Mg at 2.28 to 2.41 Å", "O3": "2 Te at 1.90 and 2.29 Å and 1 Mg at 2.44 Å", "O4": "2 Te at 1.94 and 2.09 Å and 1 Mg at 2.19 Å"}, "lowest_mixture_of_other_formulas": [{"formula": "TeO2", "space_group": "P4_32_12", "share_of_atoms": 0.5, "formation_energy_eV_per_atom": -1.056, "structure_is_from": "the Materials Project"}, {"formula": "MgTeO4", "space_group": "P2/c", "share_of_atoms": 0.5, "formation_energy_eV_per_atom": -1.775, "structure_is_from": "the Materials Project"}], "energy_above_that_mixture_meV_per_atom": 50}, "notes_on_the_results": {"notes": ["Through its 8 O, Mg shares edges with 4 Te, and corners with 8 Te. Through its 6 O, Te1 shares edges with 2 Mg, and corners with 2 Mg and 6 Te (Te–O–Te 115 to 132°). Through its 5 O, Te2 shares edges with 1 Mg and 1 Te, and corners with 3 Mg and 3 Te (Te–O–Te 115 to 132°).", "Learned potentials relaxed some other structures of this formula and put them higher, and DFT didn't calculate them, so one may still be lower. The nearest is in space group P4_2/m, and is estimated to lie about 55 meV per atom higher.", "The relaxed crystal is itself among the listed phases, one built by analogy with a form of CaTe₃O₈.", "No moments survive from a start with parallel spins.", "The band gap is indirect, from the zone-boundary point k = (0.5, 0.5, −0.5) to the zone-boundary point k = (1, 0, 0). The least direct gap lies at the zone-boundary point k = (1, 0, 0). Here k is in the reciprocal axes of the conventional cell."]}, "run_times": {"relaxation_and_ground_state": ["The learned potential PET-MAD, first guess at the structure, which DFT may not use (24 atoms): 11 s on 4 vCPUs (AMD EPYC).", "Our DFT code, r²SCAN single point, 2 runs (24 atoms): 8 s (24 k-points) and 22 s (30 k-points, spin-polarised) on 4 vCPUs (AMD EPYC).", "Our DFT code, r²SCAN single point (24 atoms, 144 k-points): 9 s on 16 vCPUs (AMD EPYC).", "Our DFT code, r²SCAN relaxation (24 atoms, 30 k-points, 10 steps): 11 s on 16 vCPUs (AMD EPYC).", "Our DFT code, r²SCAN single point with band energies, 2 runs (24 atoms, 30 k-points): 7 s (bands at 28 k-points) and 12 s (bands at 78 k-points) on 16 vCPUs (AMD EPYC).", "Our DFT code, r²SCAN single point with band energies (24 atoms, 30 k-points, bands at 15 k-points): 13 s on 4 vCPUs (AMD EPYC).", "Our DFT code, r²SCAN+SOC single point with band energies (24 atoms, 24 k-points, bands at 11 k-points): 15 s on 16 vCPUs (AMD EPYC).", "Together these used 18 vCPU-minutes."]}}